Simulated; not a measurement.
{"formula": "HfZrON2", "space_group": "I4mm", "property": "piezoelectric response", "method": {"name": "r²SCAN, from the Berry phases and stresses of strained cells, the Born charges and the vibrations at Γ, at 0 K", "program": "dft", "known_error": "In our tests of r²SCAN on three crystals like wurtzite, d₃₃ was 2 to 20% from the measured one, and a soft crystal's coefficients, or those whose electrons' and atoms' parts largely cancel, can be much further off."}, "notes": ["The coefficients are the independent ones of one domain, in Voigt's notation, with x along a and y in the plane of a and b. e is for a held strain, and d for a free crystal. Both change sign in the inverted crystal.", "The values leave out spin–orbit coupling.", "The remaining notes are on the crystal's structure and ground state.", "The gap in r²SCAN is typically 20 to 30% too narrow, by our tests."], "caution": "Some of these results are doubtful; see the notes after them.", "structure": {"cell": {"a": 4.001, "c": 10.955}, "sites": [["Hf", "2a", 0, 0, 0], ["Zr", "2a", 0, 0, 0.3565], ["O", "2a", 0, 0, 0.1773], ["N", "4b", 0, 0.5, 0.4302]], "relaxed_in": "r²SCAN", "starting_structure": "a calculated one from the Open Quantum Materials Database"}, "values": {"largest_longitudinal_e_C_per_m2": 0.06, "largest_longitudinal_d_pC_per_N": 0.2, "largest_shear_d_pC_per_N": 0.4, "size_of_hydrostatic_d_pC_per_N": 0.2, "largest_longitudinal_g_mV_m_per_N": 3.3, "largest_thickness_coupling_k2_percent": 0.0, "largest_shear_thickness_coupling_k2_percent": 0.0, "largest_clamped_film_e31f_C_per_m2": 0.01, "largest_harvesting_figure_GPa": 0.0, "e_C_per_m2": {"e15": 0.01, "e31": 0.03, "e33": 0.06}, "d_pC_per_N": {"d15": 0.4, "d31": 0.0, "d33": 0.2}, "elastic_constants_GPa": {"C11": 201, "C12": 140, "C13": 129, "C33": 277, "C44": 20.1, "C66": 133}}, "ground_state": {"method": "r²SCAN", "program": "dft", "energy_above_hull_meV_per_atom": 50, "magnetic_order": "none"}, "notes_on_the_results": {"notes": ["The longitudinal e is largest in size along c, at +0.06 C/m². Of that, +0.02 comes from the electrons with the atoms held, and +0.04 from the atoms' shifts.", "A plate's most nearly longitudinal thickness vibration has a coupling k² of under 0.1%, however the plate is cut. A shear thickness vibration's k² is under 0.1% in any cut.", "In a film that its substrate holds in the plane, the transverse coefficient e₃₁,f, which is the charge on its faces for a stretch in the plane, is up to 0.01 C/m² in size, with the film's normal along (x, y, z) = (0.67, 0.67, 0.32). The harvesting figure e₃₁,f²/ε is under 0.1 GPa.", "In size, the largest longitudinal d is 0.2 pC/N, along any direction 36° from c. The largest voltage coefficient g of a plate with electrodes on its faces, which is d over the free crystal's permittivity, both along its normal, is 3.3 mV m/N, along c. The largest shear coefficient of any cut is 0.4 pC/N in size, with the field along any direction normal to c, and the shear in a plane that contains the field. The hydrostatic coefficient, which is the polarisation that an equal pressure on all sides gives, is 0.2 pC/N in size. For a field along the polar axis, in whichever sense gives the larger result, the least of the three principal strain coefficients is 0.0 pC/N. That is no further from zero than its error of 0.8 pC/N, so its sign isn't settled.", "No total e here reaches 0.1 C/m², and two programs' values can differ by 0.02 C/m², so e and the figures that follow from it are rough.", "The remaining notes are on the crystal's structure and ground state.", "The crystal's relaxation began in space group Cm with 5 atoms in the primitive cell, and ended within 0.03 Å of the higher symmetry of space group I4mm."]}, "run_times": {"this_property": ["r²SCAN DFPT Γ-point phonons, permittivity and Born charges with their ground state (5 atoms, 200 k-points, further k-points of its own for the field's response): 35 s on 4 vCPUs (AMD EPYC).", "r²SCAN single point with Berry-phase polarisation, 5 runs (5 atoms, 6×6×6 k-mesh): 8 to 12 s each on 4 vCPUs (AMD EPYC), summing to 46 s.", "Together these used 5.4 vCPU-minutes."]}}